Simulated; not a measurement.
{"formula": "LaZnAl2", "space_group": "Pnma", "property": "plasma frequency and Fermi velocity", "method": {"name": "r²SCAN", "program": "The DFT code and BoltzTraP2 26.3.1", "known_error": "In our tests on 28 metals, its plasma frequencies missed the measured ones by 13% in the median and were mostly too high, most of all in the magnets Fe and FeSn, at 1.7 and 2.6 times the measured."}, "notes": ["BoltzTraP2 interpolated the bands from 728 irreducible k-points. The sums over the Fermi surface are at 300 K, without spin–orbit coupling. The plasma frequency is Drude's, unscreened. All electrons are taken to have one mean free path λ, which isn't calculated. Correlations that make electrons heavier are left out."], "values": {"plasma_frequency_eV": 3.58, "rms_fermi_velocity_1e5_m_per_s": 4.73, "resistivity_times_mean_free_path_1e-16_ohm_m2": 19.3, "lowest_plasma_frequency_eV": 3.22, "highest_plasma_frequency_eV": 4.1, "resistivity_times_mean_free_path_along_best_axis_1e-16_ohm_m2": 15.1, "resistivity_times_mean_free_path_along_worst_axis_1e-16_ohm_m2": 22.8}, "structure": {"cell": {"a": 7.422, "b": 4.228, "c": 11.361}, "sites": [["La", "4c", 0.1416, 0.25, 0.1371], ["Zn", "4c", 0.0293, 0.25, 0.6552], ["Al", "4c", 0.1901, 0.25, 0.8471], ["Al", "4c", 0.1381, 0.25, 0.4398]], "relaxed_in": "r²SCAN", "starting_structure": "a calculated one from the Alexandria database"}, "ground_state": {"method": "r²SCAN", "program": "dft", "energy_above_hull_meV_per_atom": 73, "magnetic_order": "none"}, "notes_on_the_results": {"notes": ["The plasma frequency is 4.10 eV along b, 3.37 along a and 3.22 along c, with a root mean square of 3.58. On their own k-mesh, these sums have 0.49 states per eV and atom at the Fermi level.", "The resistivity times λ is 15.1 × 10⁻¹⁶ Ω m² along b, 21.9 along a and 22.8 along c, with a harmonic mean of 19.3."]}, "run_times": {"this_property": ["r²SCAN single point with band energies, 7 runs (16 atoms, 120 k-points): from 8 s (bands at 46 k-points) to 42 s (bands at 728 k-points) on 16 vCPUs, summing to 2.5 min.", "BoltzTraP2, band interpolation and Boltzmann transport, 4 runs (16 atoms, 8 bands): from 3 s (46 irreducible k-points) to 5 s (728 irreducible k-points) on 4 vCPUs (AMD EPYC), summing to 14 s.", "Together these used 40 vCPU-minutes."]}}